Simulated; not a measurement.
{"fragment": "WO2F", "formula": "WO2F", "covered_by": "O*, 6 in the cell, or 4.8 a nm²", "face": "tetragonal WSi₂(112)", "about": "Part of a network of reactions for the thermal atomic layer deposition of WSi2 on itself. The slab was cut from the crystal at rev-vdW-DF2's lattice (a = 3.226, c = 7.858 Å), and is 8.4 Å thick, with its lowest 57% of atoms held and Si outermost. In rev-vdW-DF2 it had the lowest surface energy of 19 endings of 9 low-index faces that aren't polar, each in its smallest cell, at chemical potentials midway between those of the film's equilibria with its two neighbouring solids. In rev-vdW-DF2's tests of this slab with Cl, CO and an adatom, a finer k-mesh than the energies' moved an energy of adsorption by up to 0.005 eV (0.3%), a wider cell (where the site was the same) by 0.04 eV (2.4%), and more held layers by 0.09 eV (5.5%), where the percentages are of those energies' mean size. Its outer atoms shift off their symmetric places, in patterns that lie within 0.02 eV a cell of one another. The film is taken to be this form of the crystal, though it may grow in another, or be amorphous.", "method": "Plane-wave PAW DFT in our DFT code. rev-vdW-DF2 made the structures and vibrations, from starts that learned potentials proposed, and r²SCAN+rVV10, optB88-vdW and RPBE are single points on those structures. optB88-vdW is close kin to rev-vdW-DF2, so their agreement shows little. RPBE has no dispersion, so it binds large fragments too weakly, to the slab and to each other. A star marks what is adsorbed. Energies are electronic, with no zero-point energy unless they say so. PET-MAD ran with D3 dispersion. The slab is W24Si60, with its lowest 48 atoms held, in a cell of 1.24 nm² by 25 Å, with a dipole correction. Its k-mesh is 2×2 shifted for structures and 3×3 for energies, which are extrapolated from a Gaussian smearing of 0.2 eV. Each energy had a search for lower electronic states. rev-vdW-DF2's also tested for a magnet, and the other methods have spin only where it found one. In a bond or a structure the slab's atoms are marked (s) and the layer's (l), and z is from the slab's highest atom under the layer alone. Atoms count as bonded within 1.22 times the sum of their covalent radii plus 0.1 Å, and hollows of different stacking aren't told apart. Wavenumbers are with the slab held still, so by the reduced mass the stretch of a bond to one of its atoms is too low, by up to about half where that atom is much the lighter. The layer is held still too, so the stretch of a heavy atom's bond to one of its light atoms can be several times too low. The layer's copies are spectators, and whatever the equation names is added to them. Every structure has that same count, which stay whole on the slab but are arranged anew, and its energy is taken against the layer alone, as its own search arranged it, which needn't be the lowest way. What is added can squeeze the spectators into the rest of a small cell, which can cost more than on a wide face at this coverage. Only a metal atom that is added, bare or in a complex, may bond to spectators, and not if one of its ligands is their like. Any other bond to one counts as another species, and so as another step. Whether such a layer would form, or last at a process's temperature, isn't tested here.", "the_layer_alone_in_rev-vdW-DF2": {"copies_by_their_bonds": {"O to 2 Si": 5, "O to 2 Si and 1 W": 1}}, "known_errors": ["Against 9 binding energies of H, O and small molecules on Ru, Rh and Ir, derived from measurements, the mean absolute error was 0.33 eV (29% of the mean size) in rev-vdW-DF2, 0.49 (43%) in r²SCAN+rVV10, 0.33 (29%) in optB88-vdW and 0.29 (25%) in RPBE. In rev-vdW-DF2, all of them were too strong. RPBE's error is mostly that of NH₃ and two alkanes, which it binds too weakly or not at all. In rev-vdW-DF2, 7 differences between them of over 0.2 eV (0.61 on average) were 25% off, and 100% had the right sign. So rev-vdW-DF2 missed our pass mark (0.2 eV and 25%, with differences under 50% off and 85% right in sign). Trends between faces are barely tested. No measured case had a halogen, a precursor or a large ligand, or was on Mo or a compound.", "In all 26 whole reactions that were checked against tabulated enthalpies (of metal halides, carbonyls and RuO₄), all four methods put the way from the gaseous precursor to the film too far uphill, by a mean 1.6 to 1.9 eV a molecule (47% to 57% of the mean size). Their spread doesn't show this error, and how it's shared among the steps is unknown.", "That check is of clean faces. Among spectators only two values were checked, water's binding among O on Ru and CO's barrier to burning among O on Rh (with 0.44 of a layer, against the measured 0.5), and the mean absolute error was 0.18 eV (20% of the mean size) in rev-vdW-DF2, 0.33 (37%) in r²SCAN+rVV10, 0.18 (21%) in optB88-vdW and 0.27 (30%) in RPBE. These are too few for a pass.", "A lower arrangement may exist. A fragment that is no step's reactant has seldom had such a start.", "Of 161 random states and tops on covered faces, a search twice as long from another seed found one lower by over 0.1 eV for 29 (18%), by 1.12 eV at most, and only a higher one for 25. It found one for 1 of the 2 that had none.", "In 14 random cases with no spin in the narrower cells, VASP's r²SCAN+rVV10 gave the saddles' heights over their two ends within 0.008 eV of this program's on average (1.0% of their mean size), and 0.04 eV at worst."], "search": "The learned potential PET-MAD relaxed 124 starts, and then 64 changes to the lowest. Some were set aside, as it bonded to a spectator (15 starts); it broke up (9 starts); one of the slab's atoms left its site (2 starts). Another learned potential relaxed the lowest again. DFT relaxed 5 of the proposed structures.", "reaction": "WO2F(g) → WO2F*", "its_energy_eV": {"covered": {"rev-vdW-DF2": -4.29, "r²SCAN+rVV10": -4.63, "optB88-vdW": -4.44, "RPBE": -2.95, "range": "1.68 eV, 41% of their mean size (0.34 eV without RPBE)", "signs": "agree"}, "clean": {"rev-vdW-DF2": -4.62, "r²SCAN+rVV10": -5.09, "optB88-vdW": -4.54, "RPBE": -3.5}}, "rise_from_the_clean_face_eV": {"rev-vdW-DF2": 0.33, "r²SCAN+rVV10": 0.45, "optB88-vdW": 0.1, "RPBE": 0.55, "range": "0.45 eV, 126% of their mean size (0.35 eV without RPBE)", "signs": "agree"}, "in_rev-vdW-DF2": {"bonded": "W to 4 Si and 1 W; O to 1 Si (×2)", "bonded_on_the_clean_face": "W to 5 Si and 2 W; O to 1 Si (×2)", "bonds_to_the_slab_Å": {"W1–W(s)": [2.5], "W1–Si(s)": [2.62, 2.66, 2.93, 3.16], "O3–Si(s)": [1.66], "O4–Si(s)": [1.72]}, "own_bonds_Å": {"W1–F2": 1.89, "W1–O3": 1.97, "W1–O4": 1.86}, "bader_charge_e": -1.58, "bader_charges_e": {"W1": 1.67, "F2": -0.64, "O3": -1.34, "O4": -1.27}, "work_function_eV": {"the_layer_alone": 5.0, "with_it": 5.31}, "to_the_nearest_spectators_Å": ["F2–O(l) 3.02", "W1–O(l) 3.24", "W1–O(l) 3.44"], "structure_Å": "W1 0.00 0.00 1.01; F2 -1.42 0.94 1.83; O3 1.28 1.41 1.50; O4 1.14 -1.43 1.35; W(s) -0.12 0.07 -1.49; Si(s) -1.18 2.32 -0.78; Si(s) 2.04 -1.30 -0.12; Si(s) 1.45 2.40 0.17; Si(s) -1.67 -1.71 -0.07; O(l) -4.06 0.34 0.48; O(l) -0.08 3.14 0.20; O(l) 3.37 -0.42 0.45"}, "doubts": ["Some of these results are doubtful; see the notes after them."], "notes_on_the_results": {"doubts": ["WO2F*, with the layer, moves an atom of the slab by about 1.0 Å, so it doesn't simply lie on the face as that was cut."]}, "run_times": ["a search for a fragment's layers with the learned potential PET-MAD (113 atoms): 4,256 s on 16 vCPUs (AMD EPYC).", "anneals by molecular dynamics, and relaxations with a learned potential, and not DFT (90 atoms): 123 s on one shared H100.", "relaxations with a learned potential, and not DFT, 2 runs (90 to 94 atoms): 1 to 2 s each on one shared H100.", "rev-vdW-DF2 relaxation of a slab in our DFT code, 10 runs (90 to 94 atoms): 82 to 211 s each on 16 vCPUs (AMD EPYC).", "rev-vdW-DF2 single point on a slab in our DFT code, with a search for lower electronic states, 4 runs (90 to 94 atoms): 22 to 371 s each on 16 vCPUs (AMD EPYC, Intel Xeon).", "a search for a fragment's poses with the learned potential PET-MAD (88 atoms): 566 s on 16 vCPUs (AMD EPYC).", "a search for a fragment's poses among spectators with the learned potential PET-MAD (94 atoms): 515 s on 16 vCPUs (AMD EPYC).", "r²SCAN+rVV10 single point on a slab in our DFT code, with a search for lower electronic states, 2 runs (90 to 94 atoms): 145 to 150 s each on 16 vCPUs (AMD EPYC).", "optB88-vdW single point on a slab in our DFT code, with a search for lower electronic states, 2 runs (90 to 94 atoms): 72 to 76 s each on 16 vCPUs (AMD EPYC, Intel Xeon).", "RPBE single point on a slab in our DFT code, with a search for lower electronic states, 2 runs (90 to 94 atoms): 51 to 61 s each on 16 vCPUs (AMD EPYC, Intel Xeon).", "rev-vdW-DF2 force constants of an adsorbate by finite differences in our DFT code (94 atoms): 310 s on 16 vCPUs (AMD EPYC)."]}